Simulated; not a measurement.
{"material": "amorphous Si₇₆B₂₄ oxynitride with 50% N", "nominal_atomic_percent": {"B": 9.58, "N": 30.03, "O": 30.03, "Si": 30.35}, "how_its_cells_were_made": "The learned potential PET-MAD-S 1.6 cooled 6 melts of about 98 atoms (starting temperature 4100 to 4400 K) at 110 to 120 K/ps, with its pressure corrected to DFT's, to 45% of their starting temperature, and then to 300 K in a few ps. VASP, in r²SCAN+rVV10 without spin, then relaxed each glass's atoms and volume at 0 K. Springs kept the hot anions from pairing. So fast a quench leaves more disorder than a real glass has, and the composition may really crystallise or unmix.", "caution": "Some of these results are doubtful; see the notes after them.", "cell": "Number 5 of 6. One cell's values scatter about the glass's.", "atoms_in_the_cell": {"B": 9, "N": 29, "O": 30, "Si": 30}, "structure": {"method": "A learned potential's quench, last relaxed in r²SCAN+rVV10 by our DFT code.", "cubic_cell_side_angstrom": 10.689, "positions_angstrom": {"B": [[9.95, 9.05, 8.81], [3.48, 1.09, 4.84], [8.36, 1.59, 10.54], [1.96, 5.36, 4.55], [2.53, 4.82, 6.86], [1.78, 9.19, 9.35], [0.08, 8.92, 3.19], [4.85, 6.06, 0.34], [7.74, 9.04, 9.04]], "N": [[8.78, 8.3, 9.47], [5.49, 2.79, 1.71], [8.8, 0.65, 5.89], [8.23, 2.57, 0.92], [8.31, 7.19, 1.41], [4.34, 7.88, 8.43], [7.67, 5.85, 5.47], [4.41, 1.93, 4.2], [5.61, 4.26, 4.1], [5.16, 9.76, 10.46], [2.99, 10.54, 4.28], [3.1, 1.38, 6.3], [6.84, 1.51, 3.91], [0.42, 1.61, 7.6], [7.92, 4.7, 2.65], [2.83, 8.29, 6.02], [6.98, 1.13, 10.37], [8.38, 4.31, 7.98], [9.59, 2.61, 3.59], [1.42, 8.82, 3.5], [9.5, 9.12, 3.0], [1.38, 1.29, 10.13], [1.14, 4.64, 3.59], [9.62, 9.76, 7.63], [7.8, 5.6, 10.38], [3.64, 5.72, 7.02], [7.04, 9.97, 8.36], [5.64, 5.5, 1.43], [7.62, 3.34, 5.34]], "O": [[0.09, 3.65, 9.55], [4.05, 8.82, 2.24], [2.19, 10.64, 1.62], [6.28, 3.63, 9.83], [9.92, 4.38, 5.65], [4.93, 0.33, 2.06], [10.22, 4.18, 1.41], [6.89, 9.38, 1.89], [4.81, 1.1, 8.73], [4.87, 7.42, 0.37], [5.7, 2.03, 6.51], [1.71, 4.87, 0.67], [7.16, 7.7, 3.72], [6.13, 5.76, 8.23], [0.43, 9.0, 9.47], [0.73, 10.23, 5.78], [5.3, 7.28, 5.5], [3.46, 4.45, 2.4], [2.58, 8.66, 10.33], [4.7, 10.11, 6.86], [2.31, 3.63, 7.5], [9.4, 1.32, 9.71], [2.39, 9.72, 8.23], [7.52, 8.67, 6.09], [4.22, 5.52, 9.91], [10.41, 6.24, 10.33], [1.05, 2.5, 5.23], [1.78, 2.52, 2.01], [1.63, 5.12, 5.86], [3.04, 6.18, 4.33]], "Si": [[1.74, 2.3, 6.7], [7.2, 4.75, 9.02], [5.86, 2.67, 4.99], [2.8, 9.72, 2.79], [1.93, 9.44, 5.07], [8.92, 6.88, 10.53], [0.22, 4.74, 0.04], [3.74, 6.85, 5.65], [8.33, 1.87, 4.63], [4.54, 1.06, 7.13], [8.46, 4.53, 6.39], [5.96, 0.2, 9.46], [4.17, 8.46, 10.02], [8.09, 9.99, 6.82], [7.34, 5.75, 1.36], [6.56, 2.65, 0.41], [10.36, 0.33, 6.72], [0.15, 2.02, 9.28], [8.05, 8.41, 2.55], [5.48, 1.54, 2.9], [1.93, 4.16, 2.13], [5.34, 9.58, 1.5], [7.24, 4.71, 4.24], [6.93, 7.37, 5.28], [0.07, 3.58, 4.52], [8.99, 3.43, 2.15], [5.04, 4.27, 2.46], [4.58, 6.14, 8.4], [3.6, 9.01, 7.36], [1.77, 1.32, 0.97]]}}, "density": {"method": "The volume that VASP's r²SCAN+rVV10 gave after the learned potential's quench.", "known_error": "It was 4% from the measured density (root mean square) in 45 oxide glasses and dense films.", "g_per_cm3": 2.48}, "thermal_conductivity": {"method": "Calculated by the harmonic theory of Allen and Feldman, in r²SCAN+rVV10 without spin, by our plane-wave PAW DFT code. That relaxed the cell's atoms again at its volume, to 0.003 eV/Å, and found its force constants by perturbation theory, at 500 eV and Γ. They were interpolated to 4×4×4 wavevectors, with the long-ranged forces of the Born charges. A mode's diffusivity sums its couplings to the others by the heat flux, and we gave that sum's delta function a Gaussian's standard deviation of 1.8 meV, which is four spacings of the lower half of the modes. The modes have Bose–Einstein statistics, and the structure is frozen at every temperature. Anharmonicity, the long free paths of sound waves, any electrons' heat and a film's interfaces are left out.", "known_error": "It usually reads low, and it failed its check on films. For about 55 bulk oxide glasses at room temperature, it gave a median 0.8 of the measured value, and 0.65 to 1.1 for eight in ten. About a quarter of those were measured as diffusivities, which we multiplied by our own heat capacities. For 19 oxide and nitride films the median was 0.8 too, but that range was 0.5 to 1.6, and it predicted the changes between one laboratory's films no better than assuming none. In–Zn and In–Ga–Zn oxides read 0.45 to 0.75, and no oxide of Hf or Zr could be checked. Other temperatures are nearly unchecked, and the cold values can be much lower still, as Si₃N₄'s was at 100 K.", "at_300_k_w_per_m_k": 1.02, "along_x_y_and_z_at_300_k_w_per_m_k": [1.07, 0.885, 1.11], "by_temperature_w_per_m_k": {"100 K": 0.424, "150 K": 0.641, "200 K": 0.803, "250 K": 0.925, "300 K": 1.02, "400 K": 1.15, "500 K": 1.23, "600 K": 1.28}}, "dielectric_response": {"method": "Perturbation theory in r²SCAN+rVV10 by our DFT code, on a shifted 2×2×2 mesh, with the ions' part from the harmonic modes at Γ. One soft mode can dominate that part in a cell.", "known_error": "These weren't themselves checked against measurements. In 356 oxide cells both constants were a median 2% above those of a method in VASP, whose static constant erred by about 25% against measured oxides. That one was 1.6 to 1.8 times too high for five of nine films with much La or Zr, and only 0.4 to 0.6 of the four highest measured constants, those of Nb₂O₅, SrTa₂O₆, LaLuO₃ and a bismuth borate.", "electronic_dielectric_constant": 2.94, "static_dielectric_constant": 5.47, "mean_born_charges_e": {"B": 2.09, "N": -2.13, "O": -1.8, "Si": 3.23}}, "notes_on_the_results": {"caution": ["In this cell, as last relaxed in r²SCAN+rVV10 by our DFT code, boron has only two neighbours within 2 Å at 2 of 9 sites. The learned potential's fast quench often leaves such atoms, which a real glass needn't have. In r²SCAN+rVV10, cells with them typically have a harmonic mode at 1,800 to 2,100 cm⁻¹, which cells without them lack."]}, "run_times": ["r²SCAN+rVV10 relaxation, perturbation theory with a field and Allen–Feldman sums in our DFT code (98 atoms): 439 s on 16 vCPUs (AMD EPYC)."]}